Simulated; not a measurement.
{"formula": "BaSb2Xe5F22", "space_group": "Fmmm", "property": "spin–orbit splittings at the band edges", "method": {"name": "r²SCAN with spin–orbit coupling", "program": "dft", "known_error": "In our tests on 11 semiconductors with no atom heavier than tellurium, r²SCAN's split-off energies were typically 5% under the measured ones (in Carrier and Wei, arXiv:cond-mat/0403409), while its gaps are usually too narrow, and its spin splittings have had only one test against measurement (Sakano et al., arXiv:1205.3005)."}, "notes": ["The bands, and so the gap, were made self-consistent with spin–orbit coupling, with no atom moved.", "The crystal has an inversion, which with time reversal keeps every level twofold, so no band's spins are split.", "Coordinates of k are in the reciprocal axes of the conventional cell.", "The remaining notes are on the crystal's structure and ground state.", "The gap of a halide in r²SCAN is typically 25 to 35% too narrow, by our tests."], "structure": {"cell": {"a": 12.271, "b": 13.779, "c": 13.706}, "sites": [["Ba", "4a", 0, 0, 0], ["Sb", "8d", 0.25, 0, 0.25], ["Xe", "4b", 0, 0, 0.5], ["Xe", "8c", 0, 0.25, 0.25], ["Xe", "8e", 0.25, 0.25, 0], ["F", "8h", 0, 0.3544, 0], ["F", "16m", 0, 0.1787, 0.1215], ["F", "16n", 0.1227, 0, 0.1704], ["F", "16o", 0.1838, 0.1162, 0], ["F", "32p", 0.1857, 0.0971, 0.3284]], "relaxed_in": "r²SCAN", "starting_structure": "a measured one from the Crystallography Open Database"}, "values": {"r²SCAN_gap_without_the_coupling_eV": 3.42, "r²SCAN_gap_with_the_coupling_eV": 3.32, "valence_top_at": "Γ", "conduction_bottom_at": "zone-boundary point k = (0, 1, 0)", "valence_spin_splitting_meV": 0, "valence_spin_splitting_coefficient_α_eV_Å": 0, "conduction_spin_splitting_meV": 0, "conduction_spin_splitting_coefficient_α_eV_Å": 0}, "ground_state": {"method": "r²SCAN", "program": "dft", "energy_above_hull_meV_per_atom": 0, "magnetic_order": "none"}, "notes_on_the_results": {"notes": ["Without the coupling, neither edge is a threefold level that lies clear of the other bands, so no split-off energy is given."]}, "run_times": {"this_property": ["r²SCAN+SOC single point with band energies (30 atoms, 16 k-points, with a search for the band edges over many further k-points): 29 s on 16 vCPUs (AMD EPYC)."]}}